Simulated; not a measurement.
{"formula": "Rb2BaPuO5", "space_group": "Immm", "property": "band gap", "method": {"name": "HSE06, without phonons or spin–orbit coupling", "program": "dft", "known_error": "We have no test on such magnets, and in our tests on four magnetic dioxides of actinides HSE06 missed the measured gap by 0.3 eV on average."}, "notes": ["Whether the gap is direct is judged in the zone of the magnetic cell, which is twice as large as the crystal's primitive cell and folds its bands.", "Spin–orbit coupling, which is left out, splits a partly filled f shell, and may change this gap markedly.", "The remaining notes are on the crystal's structure and ground state.", "A partly filled 5f shell has several states in r²SCAN, and a calculation can end in one that is up to 0.1 eV per atom above the lowest, with another gap and another ranking of the magnetic orders.", "r²SCAN puts the filled 5f levels of plutonium too high and the empty ones too low, so the real gap may be much wider than r²SCAN's, as it was by 1.5 to 2 eV in our tests of three dioxides.", "r²SCAN can choose the wrong magnetic order, or give one to a crystal that really has none."], "caution": "The crystal's structure or ground state is in some doubt; see the notes after the results.", "values": {"band_gap_eV": 2.72, "gap_type": "indirect", "least_direct_gap_eV": 2.79, "band_gap_with_spin_orbit_eV": null}, "structure": {"cell": {"a": 4.278, "b": 6.071, "c": 13.32}, "sites": [["Rb", "4i", 0, 0, 0.2805], ["Ba", "2b", 0, 0.5, 0.5], ["Pu", "2d", 0.5, 0, 0.5], ["O", "2c", 0.5, 0.5, 0], ["O", "8l", 0, 0.2585, 0.104]], "relaxed_in": "r²SCAN", "starting_structure": "a calculated one from the Alexandria database"}, "ground_state": {"method": "r²SCAN", "program": "dft", "energy_above_hull_meV_per_atom": 17, "band_gap_eV": 0.89, "band_gap_with_spin_orbit_eV": 0.81, "magnetic_order": "antiferromagnetic"}, "notes_on_the_results": {"notes": ["HSE06 with spin–orbit coupling isn't set up here for magnets. The change that the coupling makes in r²SCAN would leave a gap of 2.64 eV, but what it does to this partly filled shell there needn't hold in HSE06.", "The remaining notes are on the crystal's structure and ground state.", "The ground state's moments on plutonium are the spins alone, without the orbital moments that spin–orbit coupling brings. The real moments on plutonium, and their order, may be quite different, or they may vanish."]}, "run_times": {"this_property": ["HSE06 single point with band energies, 2 runs (18 atoms, 3×3×3 k-mesh, bands at 5 k-points, spin-polarised): 5.6 to 16 min each on 16 vCPUs (Intel Xeon).", "PBEsol+U single point, 2 runs (18 atoms, 8 k-points, spin-polarised): 11 to 17 s each on 4 vCPUs (Intel Xeon).", "PBEsol+U search for the lowest filling of the orbitals (18 atoms, 8 k-points, spin-polarised, light settings): 1.7 min on 4 vCPUs (Intel Xeon).", "Together these used 6.0 vCPU-hours."]}}